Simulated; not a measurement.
{"material": "amorphous Zr₀.₉Hf₀.₁O₂ on 4H-SiC", "family": "amorphous insulators on GaN and silicon carbide", "design": {"channel": "4H-SiC", "host": "Zr", "guest": "Hf", "share": 0.1, "nitrogen": 0}, "what": "one periodic stack of amorphous Zr₀.₉Hf₀.₁O₂ and 4H-SiC(0001), with two interfaces", "formula": "Hf3Zr28C120H24O74Si120", "method": "Quenched from the melt with the learned potential PET-MAD, and partly relaxed in r²SCAN with the channel's inner planes held. The barriers use this stack's line-up, HSE06 edges for the channel, and dielectric-dependent PBE0 edges for the vibrating glass. The channel is two mirrored halves, whose backs are capped with hydrogen and face each other across a gap.", "check_against_measurements": {"summary": "Barriers for holes were compared with 18 photoemission values from three groups, mostly of simple oxides on GaN. A change of insulator within one group's values was 0.63 eV off, against 1.03 eV for predicting no change, but among the metal oxides alone it was hardly better than predicting no change. Barriers for electrons failed the same check (1.6 eV off, no better than no change), and oxynitrides, the interface's own dipole and the other properties are unchecked.", "properties": {"barrier for holes": {"bar": "missed, with an error in a change of 0.63 eV, where 0.5 was allowed and predicting no change gives 1.03", "least_change_taken_as_resolved": "0.65 eV"}}, "failed": {"barrier for electrons": "an error in a change of 1.63 eV, against a bar of 0.50 and 1.60 for predicting no change"}}, "known_limit": "Against 12 measured cases on GaN and SiC, ten of this method's conduction edges were within about 0.8 eV, as often high as low. MgO's was about 3 eV too low, and that of an oxide of Al and Ti 1.5 eV too high. So a change in the barrier for electrons between insulators was no better than predicting none.", "caveats": ["By our own rule, a cell is partly crystallised if its cations' strongest Bragg peak is over half a perfect crystal's. Glassy ones have 0.15 to 0.4 of it, and some lie between.", "The hybrid's gaps of these glasses can miss those of real films by about 2 eV either way. Silica's is 9.9 eV against a measured 8.9 (Afanas'ev and Stesmans, 2000), and MgO's barriers on GaN are 2.3 eV for holes and 0.1 for electrons, against a measured 1.2 and 2.8 (Supardan and colleagues, 2019)."], "quench_ps": 13.8, "partly_crystallised": false, "strongest_bragg_peak_of_the_cations": 0.462, "barriers_ev": {"electrons": 0.453, "holes": 1.987}, "r2scan_gap_at_one_k_point_ev": 2.977, "largest_force_left_ev_angstrom": 0.077, "structure_from_learned_potential": {"lattice_angstrom": [[9.228, 5.328, 0.0], [-9.228, 5.328, 0.0], [0.0, 0.0, 44.18]], "sites_fractional": [["Si", 0.0023, 0.5073, 0.6207], ["Si", 0.1675, 0.8376, 0.6205], ["Si", 0.0065, 0.0086, 0.6209], ["Si", 0.1635, 0.3387, 0.6208], ["Si", 0.3357, 0.6719, 0.62], ["Si", 0.3371, 0.1795, 0.6205], ["Si", 0.5027, 0.5071, 0.6203], ["Si", 0.6664, 0.8385, 0.6201], ["Si", 0.5001, 0.0035, 0.6191], ["Si", 0.6681, 0.3377, 0.6202], ["Si", 0.8351, 0.6776, 0.6222], ["Si", 0.8306, 0.1722, 0.6216], ["C", 0.1685, 0.6721, 0.6059], ["C", 0.3329, 0.0069, 0.6071], ["C", 0.1687, 0.1744, 0.6061], ["C", 0.3331, 0.503, 0.6068], ["C", 0.5008, 0.8372, 0.6052], ["C", 0.5035, 0.3405, 0.6057], ["C", 0.6686, 0.6727, 0.6062], ["C", 0.8363, 0.0065, 0.6077], ["C", 0.667, 0.1709, 0.6056], ["C", 0.8349, 0.5081, 0.6076], ["C", 0.0021, 0.8396, 0.6065], ["C", 0.9977, 0.3376, 0.6065], ["Si", 0.1668, 0.6675, 0.5634], ["Si", 0.3329, 0.0012, 0.5637], ["Si", 0.1669, 0.168, 0.5634], ["Si", 0.3331, 0.5001, 0.5636], ["Si", 0.5001, 0.8336, 0.563], ["Si", 0.5005, 0.3344, 0.5633], ["Si", 0.6672, 0.6675, 0.5635], ["Si", 0.834, 0.0014, 0.564], ["Si", 0.6671, 0.1675, 0.5632], ["Si", 0.8336, 0.5018, 0.564], ["Si", 0.0001, 0.8342, 0.5636], ["Si", 0.9993, 0.3338, 0.5636], ["C", 0.1667, 0.5, 0.5492], ["C", 0.3333, 0.8333, 0.5492], ["C", 0.1667, 1.0, 0.5492], ["C", 0.3333, 0.3333, 0.5492], ["C", 0.5, 0.6667, 0.5492], ["C", 0.5, 0.1667, 0.5492], ["C", 0.6667, 0.5, 0.5492], ["C", 0.8333, 0.8333, 0.5492], ["C", 0.6667, 1.0, 0.5492], ["C", 0.8333, 0.3333, 0.5492], ["C", 0.0, 0.6667, 0.5492], ["C", 0.0, 0.1667, 0.5492], ["Si", 0.1667, 0.5, 0.5063], ["Si", 0.3333, 0.8333, 0.5063], ["Si", 0.1667, 1.0, 0.5063], ["Si", 0.3333, 0.3333, 0.5063], ["Si", 0.5, 0.6667, 0.5063], ["Si", 0.5, 0.1667, 0.5063], ["Si", 0.6667, 0.5, 0.5063], ["Si", 0.8333, 0.8333, 0.5063], ["Si", 0.6667, 1.0, 0.5063], ["Si", 0.8333, 0.3333, 0.5063], ["Si", 0.0, 0.6667, 0.5063], ["Si", 0.0, 0.1667, 0.5063], ["C", 0.1667, 0.6667, 0.492], ["C", 0.3333, 0.0, 0.492], ["C", 0.1667, 0.1667, 0.492], ["C", 0.3333, 0.5, 0.492], ["C", 0.5, 0.8333, 0.492], ["C", 0.5, 0.3333, 0.492], ["C", 0.6667, 0.6667, 0.492], ["C", 0.8333, 0.0, 0.492], ["C", 0.6667, 0.1667, 0.492], ["C", 0.8333, 0.5, 0.492], ["C", 0.0, 0.8333, 0.492], ["C", 0.0, 0.3333, 0.492], ["Si", 0.1667, 0.6667, 0.4493], ["Si", 0.3333, 0.0, 0.4493], ["Si", 0.1667, 0.1667, 0.4493], ["Si", 0.3333, 0.5, 0.4493], ["Si", 0.5, 0.8333, 0.4493], ["Si", 0.5, 0.3333, 0.4493], ["Si", 0.6667, 0.6667, 0.4493], ["Si", 0.8333, 0.0, 0.4493], ["Si", 0.6667, 0.1667, 0.4493], ["Si", 0.8333, 0.5, 0.4493], ["Si", 0.0, 0.8333, 0.4493], ["Si", 0.0, 0.3333, 0.4493], ["C", 1.0, 0.5, 0.4352], ["C", 0.1667, 0.8333, 0.4352], ["C", 0.0, 0.0, 0.4352], ["C", 0.1667, 0.3333, 0.4352], ["C", 0.3333, 0.6667, 0.4352], ["C", 0.3333, 0.1667, 0.4352], ["C", 0.5, 0.5, 0.4352], ["C", 0.6667, 0.8333, 0.4352], ["C", 0.5, 1.0, 0.4352], ["C", 0.6667, 0.3333, 0.4352], ["C", 0.8333, 0.6667, 0.4352], ["C", 0.8333, 0.1667, 0.4352], ["Si", 1.0, 0.5, 0.3923], ["Si", 0.1667, 0.8333, 0.3923], ["Si", 0.0, 0.0, 0.3923], ["Si", 0.1667, 0.3333, 0.3923], ["Si", 0.3333, 0.6667, 0.3923], ["Si", 0.3333, 0.1667, 0.3923], ["Si", 0.5, 0.5, 0.3923], ["Si", 0.6667, 0.8333, 0.3923], ["Si", 0.5, 1.0, 0.3923], ["Si", 0.6667, 0.3333, 0.3923], ["Si", 0.8333, 0.6667, 0.3923], ["Si", 0.8333, 0.1667, 0.3923], ["C", 0.1667, 0.6667, 0.378], ["C", 0.3333, 0.0, 0.378], ["C", 0.1667, 0.1667, 0.378], ["C", 0.3333, 0.5, 0.378], ["C", 0.5, 0.8333, 0.378], ["C", 0.5, 0.3333, 0.378], ["C", 0.6667, 0.6667, 0.378], ["C", 0.8333, 0.0, 0.378], ["C", 0.6667, 0.1667, 0.378], ["C", 0.8333, 0.5, 0.378], ["C", 0.0, 0.8333, 0.378], ["C", 0.0, 0.3333, 0.378], ["H", 0.1667, 0.6667, 0.3538], ["H", 0.3333, 0.0, 0.3538], ["H", 0.1667, 0.1667, 0.3538], ["H", 0.3333, 0.5, 0.3538], ["H", 0.5, 0.8333, 0.3538], ["H", 0.5, 0.3333, 0.3538], ["H", 0.6667, 0.6667, 0.3538], ["H", 0.8333, 0.0, 0.3538], ["H", 0.6667, 0.1667, 0.3538], ["H", 0.8333, 0.5, 0.3538], ["H", 0.0, 0.8333, 0.3538], ["H", 0.0, 0.3333, 0.3538], ["Si", 0.9982, 0.4969, 0.9999], ["Si", 0.1701, 0.8307, 0.9999], ["Si", 0.0018, 0.9985, 0.0001], ["Si", 0.1636, 0.3297, 0.9997], ["Si", 0.3353, 0.6621, 1.0], ["Si", 0.3325, 0.1609, 0.0006], ["Si", 0.4941, 0.4888, 0.997], ["Si", 0.6732, 0.8347, 0.0004], ["Si", 0.5013, 0.996, 0.9989], ["Si", 0.6625, 0.3287, 0.0], ["Si", 0.8366, 0.6658, 0.9975], ["Si", 0.8338, 0.1657, 0.0009], ["C", 0.1676, 0.6625, 0.0136], ["C", 0.3351, 0.996, 0.0141], ["C", 0.1673, 0.1652, 0.014], ["C", 0.3333, 0.4955, 0.0135], ["C", 0.5018, 0.8301, 0.0138], ["C", 0.4986, 0.3298, 0.0142], ["C", 0.6657, 0.661, 0.0113], ["C", 0.836, 0.0003, 0.0149], ["C", 0.6656, 0.164, 0.0139], ["C", 0.8315, 0.4976, 0.0132], ["C", 0.0014, 0.8307, 0.0135], ["C", 0.9994, 0.3324, 0.0144], ["Si", 0.1668, 0.6658, 0.0568], ["Si", 0.3337, 0.9992, 0.0569], ["Si", 0.1668, 0.1666, 0.0569], ["Si", 0.3337, 0.4993, 0.0566], ["Si", 0.5002, 0.8329, 0.0568], ["Si", 0.4999, 0.3333, 0.0569], ["Si", 0.6663, 0.6651, 0.0558], ["Si", 0.8338, 0.0001, 0.0573], ["Si", 0.6661, 0.1661, 0.0569], ["Si", 0.8329, 0.4999, 0.0566], ["Si", 0.0, 0.8327, 0.0566], ["Si", 0.0, 0.3334, 0.0571], ["C", 0.1667, 0.5, 0.0711], ["C", 0.3333, 0.8333, 0.0711], ["C", 0.1667, 1.0, 0.0711], ["C", 0.3333, 0.3333, 0.0711], ["C", 0.5, 0.6667, 0.0711], ["C", 0.5, 0.1667, 0.0711], ["C", 0.6667, 0.5, 0.0711], ["C", 0.8333, 0.8333, 0.0711], ["C", 0.6667, 1.0, 0.0711], ["C", 0.8333, 0.3333, 0.0711], ["C", 0.0, 0.6667, 0.0711], ["C", 0.0, 0.1667, 0.0711], ["Si", 0.1667, 0.5, 0.114], ["Si", 0.3333, 0.8333, 0.114], ["Si", 0.1667, 1.0, 0.114], ["Si", 0.3333, 0.3333, 0.114], ["Si", 0.5, 0.6667, 0.114], ["Si", 0.5, 0.1667, 0.114], ["Si", 0.6667, 0.5, 0.114], ["Si", 0.8333, 0.8333, 0.114], ["Si", 0.6667, 1.0, 0.114], ["Si", 0.8333, 0.3333, 0.114], ["Si", 0.0, 0.6667, 0.114], ["Si", 0.0, 0.1667, 0.114], ["C", 0.1667, 0.6667, 0.1283], ["C", 0.3333, 0.0, 0.1283], ["C", 0.1667, 0.1667, 0.1283], ["C", 0.3333, 0.5, 0.1283], ["C", 0.5, 0.8333, 0.1283], ["C", 0.5, 0.3333, 0.1283], ["C", 0.6667, 0.6667, 0.1283], ["C", 0.8333, 0.0, 0.1283], ["C", 0.6667, 0.1667, 0.1283], ["C", 0.8333, 0.5, 0.1283], ["C", 0.0, 0.8333, 0.1283], ["C", 0.0, 0.3333, 0.1283], ["Si", 0.1667, 0.6667, 0.171], ["Si", 0.3333, 0.0, 0.171], ["Si", 0.1667, 0.1667, 0.171], ["Si", 0.3333, 0.5, 0.171], ["Si", 0.5, 0.8333, 0.171], ["Si", 0.5, 0.3333, 0.171], ["Si", 0.6667, 0.6667, 0.171], ["Si", 0.8333, 0.0, 0.171], ["Si", 0.6667, 0.1667, 0.171], ["Si", 0.8333, 0.5, 0.171], ["Si", 0.0, 0.8333, 0.171], ["Si", 0.0, 0.3333, 0.171], ["C", 1.0, 0.5, 0.1851], ["C", 0.1667, 0.8333, 0.1851], ["C", 0.0, 0.0, 0.1851], ["C", 0.1667, 0.3333, 0.1851], ["C", 0.3333, 0.6667, 0.1851], ["C", 0.3333, 0.1667, 0.1851], ["C", 0.5, 0.5, 0.1851], ["C", 0.6667, 0.8333, 0.1851], ["C", 0.5, 1.0, 0.1851], ["C", 0.6667, 0.3333, 0.1851], ["C", 0.8333, 0.6667, 0.1851], ["C", 0.8333, 0.1667, 0.1851], ["Si", 1.0, 0.5, 0.228], ["Si", 0.1667, 0.8333, 0.228], ["Si", 0.0, 0.0, 0.228], ["Si", 0.1667, 0.3333, 0.228], ["Si", 0.3333, 0.6667, 0.228], ["Si", 0.3333, 0.1667, 0.228], ["Si", 0.5, 0.5, 0.228], ["Si", 0.6667, 0.8333, 0.228], ["Si", 0.5, 1.0, 0.228], ["Si", 0.6667, 0.3333, 0.228], ["Si", 0.8333, 0.6667, 0.228], ["Si", 0.8333, 0.1667, 0.228], ["C", 0.1667, 0.6667, 0.2422], ["C", 0.3333, 0.0, 0.2422], ["C", 0.1667, 0.1667, 0.2422], ["C", 0.3333, 0.5, 0.2422], ["C", 0.5, 0.8333, 0.2422], ["C", 0.5, 0.3333, 0.2422], ["C", 0.6667, 0.6667, 0.2422], ["C", 0.8333, 0.0, 0.2422], ["C", 0.6667, 0.1667, 0.2422], ["C", 0.8333, 0.5, 0.2422], ["C", 0.0, 0.8333, 0.2422], ["C", 0.0, 0.3333, 0.2422], ["H", 0.1667, 0.6667, 0.2665], ["H", 0.3333, 0.0, 0.2665], ["H", 0.1667, 0.1667, 0.2665], ["H", 0.3333, 0.5, 0.2665], ["H", 0.5, 0.8333, 0.2665], ["H", 0.5, 0.3333, 0.2665], ["H", 0.6667, 0.6667, 0.2665], ["H", 0.8333, 0.0, 0.2665], ["H", 0.6667, 0.1667, 0.2665], ["H", 0.8333, 0.5, 0.2665], ["H", 0.0, 0.8333, 0.2665], ["H", 0.0, 0.3333, 0.2665], ["O", 0.7001, 0.9241, 0.9085], ["O", 0.3234, 0.321, 0.9077], ["O", 0.8188, 0.1815, 0.6591], ["O", 0.8417, 0.1888, 0.9078], ["O", 0.8197, 0.0562, 0.8298], ["O", 0.196, 0.9806, 0.8473], ["O", 0.3382, 0.1531, 0.9639], ["O", 0.8613, 0.8732, 0.7148], ["O", 0.6472, 0.5627, 0.7114], ["O", 0.172, 0.2073, 0.8341], ["O", 0.0231, 0.0743, 0.8986], ["Zr", 0.1343, 0.9924, 0.8022], ["O", 0.9977, 0.0219, 0.7761], ["O", 0.6408, 0.308, 0.9032], ["O", 0.3441, 0.2139, 0.6574], ["Zr", 0.8851, 0.0556, 0.7453], ["Zr", 0.4596, 0.2667, 0.9304], ["O", 0.8918, 0.2343, 0.7687], ["Zr", 0.2944, 0.4687, 0.9314], ["O", 0.1186, 0.7544, 0.8922], ["O", 0.8383, 0.1749, 0.9635], ["Zr", 0.4149, 0.6724, 0.8728], ["O", 0.8404, 0.7973, 0.8275], ["O", 0.3231, 0.1776, 0.7876], ["Zr", 0.4949, 0.862, 0.7522], ["Zr", 0.8176, 0.6172, 0.8099], ["O", 0.3849, 0.5285, 0.8393], ["Zr", 0.0546, 0.5601, 0.8673], ["O", 0.0779, 0.4613, 0.8235], ["Zr", 0.3212, 0.9282, 0.8739], ["Zr", 0.9827, 0.356, 0.6896], ["O", 0.1334, 0.5224, 0.7116], ["Zr", 0.1897, 0.2038, 0.689], ["O", 0.5411, 0.082, 0.7554], ["O", 0.6621, 0.3321, 0.6573], ["Zr", 0.0209, 0.6816, 0.9353], ["O", 0.9974, 0.0014, 0.9635], ["Zr", 0.3837, 0.3447, 0.8197], ["Zr", 0.886, 0.0436, 0.9325], ["O", 0.3766, 0.8607, 0.7149], ["Zr", 0.3717, 0.1241, 0.7437], ["O", 0.0134, 0.5114, 0.6577], ["O", 0.4218, 0.8456, 0.8994], ["Hf", 0.2073, 0.1486, 0.8761], ["O", 0.5139, 0.5136, 0.6574], ["O", 0.3623, 0.3267, 0.7164], ["Zr", 0.5404, 0.3777, 0.6861], ["Zr", 0.6272, 0.1016, 0.6903], ["O", 0.5446, 0.0783, 0.8591], ["O", 0.651, 0.3197, 0.9622], ["Zr", 0.0096, 0.852, 0.6883], ["O", 0.8294, 0.2757, 0.8574], ["O", 0.7053, 0.9417, 0.7703], ["O", 0.7255, 0.2774, 0.8063], ["O", 0.5041, 0.0014, 0.6555], ["O", 0.3479, 0.6587, 0.962], ["O", 0.5068, 0.9836, 0.9618], ["Zr", 0.2874, 0.5907, 0.8049], ["O", 0.1436, 0.3304, 0.6583], ["O", 0.0558, 0.7277, 0.7147], ["O", 0.6721, 0.9643, 0.7143], ["O", 0.3263, 0.0759, 0.9028], ["O", 0.0337, 0.02, 0.6582], ["Zr", 0.6608, 0.7581, 0.6968], ["O", 0.9353, 0.4989, 0.9072], ["Zr", 0.6515, 0.3159, 0.8523], ["O", 0.8452, 0.7066, 0.6593], ["O", 0.7942, 0.2897, 0.7144], ["O", 0.6112, 0.44, 0.8204], ["O", 0.1717, 0.8168, 0.9628], ["Hf", 0.9021, 0.2622, 0.8151], ["O", 0.2206, 0.932, 0.7643], ["O", 0.1788, 0.034, 0.7112], ["O", 0.1602, 0.8277, 0.6583], ["Zr", 0.7312, 0.3048, 0.76], ["Zr", 0.7139, 0.0507, 0.8704], ["O", 0.3531, 0.4623, 0.7818], ["O", 0.5071, 0.6885, 0.7309], ["O", 0.268, 0.7155, 0.8474], ["O", 0.1559, 0.3361, 0.9627], ["O", 0.4806, 0.6392, 0.9132], ["Zr", 0.0833, 0.7048, 0.7595], ["O", 0.5632, 0.3459, 0.7548], ["O", 0.8578, 0.6711, 0.9599], ["O", 0.6752, 0.6595, 0.7813], ["Zr", 0.2254, 0.7092, 0.6889], ["O", 0.597, 0.8336, 0.8523], ["O", 0.2037, 0.5171, 0.894], ["Zr", 0.5269, 0.5225, 0.7525], ["O", 0.4683, 0.4551, 0.9597], ["O", 0.3359, 0.6763, 0.6567], ["Hf", 0.5216, 0.8307, 0.9374], ["O", 0.4315, 0.2643, 0.8568], ["O", 0.0383, 0.763, 0.8003], ["Zr", 0.8082, 0.323, 0.9321], ["O", 0.6616, 0.8381, 0.6568], ["O", 0.4784, 0.7728, 0.7962], ["O", 0.8619, 0.5313, 0.8479], ["O", 0.6915, 0.8556, 0.9633], ["O", 0.0167, 0.1991, 0.7112], ["O", 0.875, 0.527, 0.769], ["Zr", 0.695, 0.8446, 0.8111], ["O", 0.4961, 0.1777, 0.704], ["O", 0.9864, 0.4969, 0.962], ["O", 0.2463, 0.6742, 0.7669]]}, "structure_after_r2scan": {"lattice_angstrom": [[9.228, 5.328, 0.0], [-9.228, 5.328, 0.0], [0.0, 0.0, 44.18]], "sites_fractional": [["Si", 0.0026, 0.5065, 0.6208], ["Si", 0.1668, 0.8361, 0.6206], ["Si", 0.0061, 0.0071, 0.6208], ["Si", 0.1637, 0.3374, 0.6208], ["Si", 0.3359, 0.6717, 0.6201], ["Si", 0.3365, 0.1781, 0.6204], ["Si", 0.5041, 0.5082, 0.6208], ["Si", 0.6663, 0.8387, 0.6199], ["Si", 0.4994, 0.002, 0.6192], ["Si", 0.6677, 0.3353, 0.6201], ["Si", 0.8333, 0.6762, 0.622], ["Si", 0.8318, 0.1718, 0.6209], ["C", 0.1684, 0.6712, 0.606], ["C", 0.3326, 0.006, 0.6072], ["C", 0.1684, 0.1733, 0.6061], ["C", 0.3338, 0.5026, 0.6072], ["C", 0.5004, 0.8367, 0.6052], ["C", 0.5037, 0.3404, 0.6061], ["C", 0.6682, 0.6727, 0.6061], ["C", 0.8367, 0.006, 0.6075], ["C", 0.6667, 0.1695, 0.6055], ["C", 0.8344, 0.5067, 0.608], ["C", 0.0013, 0.838, 0.6067], ["C", 0.9987, 0.3378, 0.6064], ["Si", 0.1669, 0.6673, 0.5634], ["Si", 0.3328, 0.001, 0.5637], ["Si", 0.1669, 0.1677, 0.5634], ["Si", 0.3334, 0.5001, 0.5638], ["Si", 0.4999, 0.8335, 0.563], ["Si", 0.5006, 0.3346, 0.5634], ["Si", 0.667, 0.6674, 0.5635], ["Si", 0.8341, 0.0012, 0.5639], ["Si", 0.6669, 0.167, 0.5632], ["Si", 0.8335, 0.5015, 0.5641], ["Si", 0.9999, 0.8338, 0.5637], ["Si", 0.9995, 0.3339, 0.5635], ["C", 0.1667, 0.5, 0.5492], ["C", 0.3333, 0.8333, 0.5492], ["C", 0.1667, 1.0, 0.5492], ["C", 0.3333, 0.3333, 0.5492], ["C", 0.5, 0.6667, 0.5492], ["C", 0.5, 0.1667, 0.5492], ["C", 0.6667, 0.5, 0.5492], ["C", 0.8333, 0.8333, 0.5492], ["C", 0.6667, 1.0, 0.5492], ["C", 0.8333, 0.3333, 0.5492], ["C", 0.0, 0.6667, 0.5492], ["C", 0.0, 0.1667, 0.5492], ["Si", 0.1667, 0.5, 0.5063], ["Si", 0.3333, 0.8333, 0.5063], ["Si", 0.1667, 1.0, 0.5063], ["Si", 0.3333, 0.3333, 0.5063], ["Si", 0.5, 0.6667, 0.5063], ["Si", 0.5, 0.1667, 0.5063], ["Si", 0.6667, 0.5, 0.5063], ["Si", 0.8333, 0.8333, 0.5063], ["Si", 0.6667, 1.0, 0.5063], ["Si", 0.8333, 0.3333, 0.5063], ["Si", 0.0, 0.6667, 0.5063], ["Si", 0.0, 0.1667, 0.5063], ["C", 0.1667, 0.6667, 0.492], ["C", 0.3333, 0.0, 0.492], ["C", 0.1667, 0.1667, 0.492], ["C", 0.3333, 0.5, 0.492], ["C", 0.5, 0.8333, 0.492], ["C", 0.5, 0.3333, 0.492], ["C", 0.6667, 0.6667, 0.492], ["C", 0.8333, 0.0, 0.492], ["C", 0.6667, 0.1667, 0.492], ["C", 0.8333, 0.5, 0.492], ["C", 0.0, 0.8333, 0.492], ["C", 0.0, 0.3333, 0.492], ["Si", 0.1667, 0.6667, 0.4493], ["Si", 0.3333, 0.0, 0.4493], ["Si", 0.1667, 0.1667, 0.4493], ["Si", 0.3333, 0.5, 0.4493], ["Si", 0.5, 0.8333, 0.4493], ["Si", 0.5, 0.3333, 0.4493], ["Si", 0.6667, 0.6667, 0.4493], ["Si", 0.8333, 0.0, 0.4493], ["Si", 0.6667, 0.1667, 0.4493], ["Si", 0.8333, 0.5, 0.4493], ["Si", 0.0, 0.8333, 0.4493], ["Si", 0.0, 0.3333, 0.4493], ["C", 1.0, 0.5, 0.4352], ["C", 0.1667, 0.8333, 0.4352], ["C", 0.0, 0.0, 0.4352], ["C", 0.1667, 0.3333, 0.4352], ["C", 0.3333, 0.6667, 0.4352], ["C", 0.3333, 0.1667, 0.4352], ["C", 0.5, 0.5, 0.4352], ["C", 0.6667, 0.8333, 0.4352], ["C", 0.5, 1.0, 0.4352], ["C", 0.6667, 0.3333, 0.4352], ["C", 0.8333, 0.6667, 0.4352], ["C", 0.8333, 0.1667, 0.4352], ["Si", 1.0, 0.5, 0.3923], ["Si", 0.1667, 0.8333, 0.3923], ["Si", 0.0, 0.0, 0.3923], ["Si", 0.1667, 0.3333, 0.3923], ["Si", 0.3333, 0.6667, 0.3923], ["Si", 0.3333, 0.1667, 0.3923], ["Si", 0.5, 0.5, 0.3923], ["Si", 0.6667, 0.8333, 0.3923], ["Si", 0.5, 1.0, 0.3923], ["Si", 0.6667, 0.3333, 0.3923], ["Si", 0.8333, 0.6667, 0.3923], ["Si", 0.8333, 0.1667, 0.3923], ["C", 0.1667, 0.6667, 0.378], ["C", 0.3333, 0.0, 0.378], ["C", 0.1667, 0.1667, 0.378], ["C", 0.3333, 0.5, 0.378], ["C", 0.5, 0.8333, 0.378], ["C", 0.5, 0.3333, 0.378], ["C", 0.6667, 0.6667, 0.378], ["C", 0.8333, 0.0, 0.378], ["C", 0.6667, 0.1667, 0.378], ["C", 0.8333, 0.5, 0.378], ["C", 0.0, 0.8333, 0.378], ["C", 0.0, 0.3333, 0.378], ["H", 0.1667, 0.6667, 0.3538], ["H", 0.3333, 0.0, 0.3538], ["H", 0.1667, 0.1667, 0.3538], ["H", 0.3333, 0.5, 0.3538], ["H", 0.5, 0.8333, 0.3538], ["H", 0.5, 0.3333, 0.3538], ["H", 0.6667, 0.6667, 0.3538], ["H", 0.8333, 0.0, 0.3538], ["H", 0.6667, 0.1667, 0.3538], ["H", 0.8333, 0.5, 0.3538], ["H", 0.0, 0.8333, 0.3538], ["H", 0.0, 0.3333, 0.3538], ["Si", 0.9961, 0.494, 0.0002], ["Si", 0.1671, 0.8278, 0.9999], ["Si", 0.9995, 0.9965, 1.0], ["Si", 0.1618, 0.3275, 0.0004], ["Si", 0.3331, 0.6594, 0.0002], ["Si", 0.3307, 0.1582, 0.0008], ["Si", 0.492, 0.4862, 0.9973], ["Si", 0.6707, 0.8322, 0.0003], ["Si", 0.4992, 0.993, 0.9988], ["Si", 0.6608, 0.3262, 0.0002], ["Si", 0.8345, 0.6633, 0.9978], ["Si", 0.8324, 0.1633, 0.0011], ["C", 0.1658, 0.6603, 0.0137], ["C", 0.3331, 0.9932, 0.014], ["C", 0.1657, 0.1628, 0.0141], ["C", 0.3317, 0.4936, 0.0138], ["C", 0.4999, 0.8277, 0.0139], ["C", 0.497, 0.3274, 0.0143], ["C", 0.6639, 0.6591, 0.0113], ["C", 0.834, 0.9978, 0.015], ["C", 0.664, 0.1615, 0.0138], ["C", 0.8297, 0.4953, 0.0134], ["C", 0.9997, 0.8291, 0.0135], ["C", 0.9977, 0.33, 0.0147], ["Si", 0.1665, 0.6654, 0.0567], ["Si", 0.3334, 0.9986, 0.0568], ["Si", 0.1665, 0.166, 0.0569], ["Si", 0.3335, 0.4989, 0.0567], ["Si", 0.4999, 0.8325, 0.0567], ["Si", 0.4995, 0.3328, 0.0569], ["Si", 0.6658, 0.6646, 0.0558], ["Si", 0.8335, 0.9998, 0.0572], ["Si", 0.6657, 0.1655, 0.0568], ["Si", 0.8325, 0.4994, 0.0565], ["Si", 0.9998, 0.8325, 0.0565], ["Si", 0.9996, 0.333, 0.0572], ["C", 0.1667, 0.5, 0.0711], ["C", 0.3333, 0.8333, 0.0711], ["C", 0.1667, 1.0, 0.0711], ["C", 0.3333, 0.3333, 0.0711], ["C", 0.5, 0.6667, 0.0711], ["C", 0.5, 0.1667, 0.0711], ["C", 0.6667, 0.5, 0.0711], ["C", 0.8333, 0.8333, 0.0711], ["C", 0.6667, 1.0, 0.0711], ["C", 0.8333, 0.3333, 0.0711], ["C", 0.0, 0.6667, 0.0711], ["C", 0.0, 0.1667, 0.0711], ["Si", 0.1667, 0.5, 0.114], ["Si", 0.3333, 0.8333, 0.114], ["Si", 0.1667, 1.0, 0.114], ["Si", 0.3333, 0.3333, 0.114], ["Si", 0.5, 0.6667, 0.114], ["Si", 0.5, 0.1667, 0.114], ["Si", 0.6667, 0.5, 0.114], ["Si", 0.8333, 0.8333, 0.114], ["Si", 0.6667, 1.0, 0.114], ["Si", 0.8333, 0.3333, 0.114], ["Si", 0.0, 0.6667, 0.114], ["Si", 0.0, 0.1667, 0.114], ["C", 0.1667, 0.6667, 0.1283], ["C", 0.3333, 0.0, 0.1283], ["C", 0.1667, 0.1667, 0.1283], ["C", 0.3333, 0.5, 0.1283], ["C", 0.5, 0.8333, 0.1283], ["C", 0.5, 0.3333, 0.1283], ["C", 0.6667, 0.6667, 0.1283], ["C", 0.8333, 0.0, 0.1283], ["C", 0.6667, 0.1667, 0.1283], ["C", 0.8333, 0.5, 0.1283], ["C", 0.0, 0.8333, 0.1283], ["C", 0.0, 0.3333, 0.1283], ["Si", 0.1667, 0.6667, 0.171], ["Si", 0.3333, 0.0, 0.171], ["Si", 0.1667, 0.1667, 0.171], ["Si", 0.3333, 0.5, 0.171], ["Si", 0.5, 0.8333, 0.171], ["Si", 0.5, 0.3333, 0.171], ["Si", 0.6667, 0.6667, 0.171], ["Si", 0.8333, 0.0, 0.171], ["Si", 0.6667, 0.1667, 0.171], ["Si", 0.8333, 0.5, 0.171], ["Si", 0.0, 0.8333, 0.171], ["Si", 0.0, 0.3333, 0.171], ["C", 1.0, 0.5, 0.1851], ["C", 0.1667, 0.8333, 0.1851], ["C", 0.0, 0.0, 0.1851], ["C", 0.1667, 0.3333, 0.1851], ["C", 0.3333, 0.6667, 0.1851], ["C", 0.3333, 0.1667, 0.1851], ["C", 0.5, 0.5, 0.1851], ["C", 0.6667, 0.8333, 0.1851], ["C", 0.5, 1.0, 0.1851], ["C", 0.6667, 0.3333, 0.1851], ["C", 0.8333, 0.6667, 0.1851], ["C", 0.8333, 0.1667, 0.1851], ["Si", 1.0, 0.5, 0.228], ["Si", 0.1667, 0.8333, 0.228], ["Si", 0.0, 0.0, 0.228], ["Si", 0.1667, 0.3333, 0.228], ["Si", 0.3333, 0.6667, 0.228], ["Si", 0.3333, 0.1667, 0.228], ["Si", 0.5, 0.5, 0.228], ["Si", 0.6667, 0.8333, 0.228], ["Si", 0.5, 1.0, 0.228], ["Si", 0.6667, 0.3333, 0.228], ["Si", 0.8333, 0.6667, 0.228], ["Si", 0.8333, 0.1667, 0.228], ["C", 0.1667, 0.6667, 0.2422], ["C", 0.3333, 0.0, 0.2422], ["C", 0.1667, 0.1667, 0.2422], ["C", 0.3333, 0.5, 0.2422], ["C", 0.5, 0.8333, 0.2422], ["C", 0.5, 0.3333, 0.2422], ["C", 0.6667, 0.6667, 0.2422], ["C", 0.8333, 0.0, 0.2422], ["C", 0.6667, 0.1667, 0.2422], ["C", 0.8333, 0.5, 0.2422], ["C", 0.0, 0.8333, 0.2422], ["C", 0.0, 0.3333, 0.2422], ["H", 0.1667, 0.6667, 0.2665], ["H", 0.3333, 0.0, 0.2665], ["H", 0.1667, 0.1667, 0.2665], ["H", 0.3333, 0.5, 0.2665], ["H", 0.5, 0.8333, 0.2665], ["H", 0.5, 0.3333, 0.2665], ["H", 0.6667, 0.6667, 0.2665], ["H", 0.8333, 0.0, 0.2665], ["H", 0.6667, 0.1667, 0.2665], ["H", 0.8333, 0.5, 0.2665], ["H", 0.0, 0.8333, 0.2665], ["H", 0.0, 0.3333, 0.2665], ["O", 0.6922, 0.9093, 0.9077], ["O", 0.3154, 0.3104, 0.9084], ["O", 0.823, 0.1825, 0.6584], ["O", 0.8258, 0.174, 0.9078], ["O", 0.8021, 0.0352, 0.8295], ["O", 0.1846, 0.9681, 0.8477], ["O", 0.3346, 0.1478, 0.9642], ["O", 0.8501, 0.8593, 0.7132], ["O", 0.646, 0.5431, 0.7115], ["O", 0.1656, 0.193, 0.8334], ["O", 0.0167, 0.0678, 0.8987], ["Zr", 0.1312, 0.9955, 0.8024], ["O", 0.9987, 0.0263, 0.7756], ["O", 0.6323, 0.2951, 0.9034], ["O", 0.3437, 0.2121, 0.6574], ["Zr", 0.8792, 0.0481, 0.7444], ["Zr", 0.4534, 0.2581, 0.9304], ["O", 0.8786, 0.2202, 0.7683], ["Zr", 0.2904, 0.4602, 0.9322], ["O", 0.1103, 0.7407, 0.8925], ["O", 0.8364, 0.1707, 0.9637], ["Zr", 0.3987, 0.6563, 0.8729], ["O", 0.7881, 0.7588, 0.8326], ["O", 0.3218, 0.173, 0.7875], ["Zr", 0.5064, 0.8667, 0.7495], ["Zr", 0.7985, 0.6042, 0.8114], ["O", 0.3816, 0.521, 0.8387], ["Zr", 0.0416, 0.5406, 0.8674], ["O", 0.0677, 0.4339, 0.8262], ["Zr", 0.3063, 0.9133, 0.8744], ["Zr", 0.9844, 0.3542, 0.6896], ["O", 0.1451, 0.5148, 0.7101], ["Zr", 0.1844, 0.1971, 0.6889], ["O", 0.5346, 0.0747, 0.7574], ["O", 0.6597, 0.3225, 0.6574], ["Zr", 0.0141, 0.6729, 0.9357], ["O", 0.9923, 0.9986, 0.9634], ["Zr", 0.3791, 0.3384, 0.8195], ["Zr", 0.8768, 0.0341, 0.9323], ["O", 0.3597, 0.8451, 0.7179], ["Zr", 0.3688, 0.1131, 0.7448], ["O", 0.0139, 0.5104, 0.658], ["O", 0.4127, 0.8353, 0.8996], ["Hf", 0.2012, 0.1391, 0.8762], ["O", 0.5226, 0.5194, 0.6582], ["O", 0.3584, 0.3236, 0.7156], ["Zr", 0.5342, 0.3635, 0.6859], ["Zr", 0.6367, 0.1092, 0.6882], ["O", 0.5315, 0.0671, 0.8591], ["O", 0.6476, 0.3154, 0.9624], ["Zr", 0.0074, 0.847, 0.6883], ["O", 0.8164, 0.2567, 0.8572], ["O", 0.7049, 0.9249, 0.7705], ["O", 0.7185, 0.2659, 0.8061], ["O", 0.5019, 0.9981, 0.6558], ["O", 0.345, 0.6532, 0.9623], ["O", 0.5036, 0.9778, 0.9617], ["Zr", 0.2686, 0.5737, 0.8043], ["O", 0.1438, 0.3263, 0.6582], ["O", 0.0465, 0.7151, 0.7139], ["O", 0.6741, 0.9795, 0.7154], ["O", 0.3162, 0.0639, 0.903], ["O", 0.033, 0.0162, 0.6582], ["Zr", 0.6565, 0.727, 0.6923], ["O", 0.9254, 0.4872, 0.9073], ["Zr", 0.6405, 0.2994, 0.8525], ["O", 0.8362, 0.7028, 0.6595], ["O", 0.7978, 0.2959, 0.714], ["O", 0.5998, 0.4205, 0.8207], ["O", 0.1651, 0.8101, 0.9628], ["Hf", 0.8896, 0.2416, 0.8149], ["O", 0.2153, 0.924, 0.7659], ["O", 0.1737, 0.027, 0.7114], ["O", 0.1567, 0.824, 0.6583], ["Zr", 0.7254, 0.3008, 0.7601], ["Zr", 0.699, 0.0343, 0.8701], ["O", 0.3406, 0.45, 0.7813], ["O", 0.5136, 0.6839, 0.7277], ["O", 0.2511, 0.6961, 0.8472], ["O", 0.1527, 0.3322, 0.9635], ["O", 0.4727, 0.6305, 0.913], ["Zr", 0.0601, 0.7012, 0.7601], ["O", 0.5532, 0.336, 0.755], ["O", 0.8533, 0.6655, 0.9603], ["O", 0.6531, 0.6403, 0.7819], ["Zr", 0.2209, 0.7017, 0.6888], ["O", 0.5685, 0.8229, 0.851], ["O", 0.1946, 0.503, 0.8948], ["Zr", 0.5116, 0.51, 0.751], ["O", 0.4635, 0.4504, 0.9602], ["O", 0.3368, 0.6763, 0.6569], ["Hf", 0.5148, 0.8222, 0.9371], ["O", 0.4215, 0.2567, 0.8576], ["O", 0.0064, 0.7676, 0.7993], ["Zr", 0.8012, 0.313, 0.9324], ["O", 0.6608, 0.8394, 0.6567], ["O", 0.4544, 0.7597, 0.7915], ["O", 0.8536, 0.5167, 0.8478], ["O", 0.6859, 0.8512, 0.9632], ["O", 0.0142, 0.1941, 0.711], ["O", 0.8561, 0.5201, 0.7697], ["Zr", 0.6663, 0.8201, 0.8111], ["O", 0.4966, 0.1701, 0.7048], ["O", 0.9835, 0.4919, 0.9623], ["O", 0.1775, 0.6201, 0.7707]]}, "definitions": "The barrier for holes is the channel's valence edge less the insulator's, and that for electrons is the insulator's conduction edge less the channel's. By our own rule, the glass's valence edge passes over one filled level for every 20 anions, which in oxides usually puts it 0.2 to 0.7 eV under the highest, and with nitrogen can put it further. Its conduction edge passes over up to as many empty levels that are spread over fewer than ten atoms.", "run_times": ["r²SCAN and HSE06 on the channel's crystal (8 atoms): 8 s on 16 vCPUs (Intel Xeon).", "melt, quench and vibrations of the glass with PET-MAD, 6 runs (99 atoms): 2,124 to 2,845 s each on 4 vCPUs (AMD EPYC).", "r²SCAN relaxation of the glass in the DFT code, 6 runs (99 atoms): 138 to 307 s each on 16 vCPUs (AMD EPYC).", "levels of the glass in the DFT code, once with HSE06 and twice with dielectric-dependent PBE0, 6 runs (99 atoms): 221 to 571 s each on 16 vCPUs (AMD EPYC, Intel Xeon).", "melt and quench of the insulator on the channel with PET-MAD, 10 runs (273 atoms): 1,238 to 2,720 s each on 16 vCPUs (AMD EPYC).", "r²SCAN relaxation of the stack in the DFT code, 10 runs (369 atoms): 180 to 491 s each on 16 vCPUs (AMD EPYC)."]}